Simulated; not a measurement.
{"formula": "CuZn(SO4)2", "space_group": "P2_1/c", "property": "band gap and magnetic moments under pressure", "method": {"name": "r²SCAN, from cells of slightly less and more volume with the shape and atoms relaxed, at 0 K", "program": "dft", "known_error": "In our tests of r²SCAN on nine mostly stiff crystals without moments, the gap's dE/d ln V was on average 1.0 eV from the measured one and its dE/dP 7 meV per GPa, though a soft crystal's error per GPa can be many times that, and those tests say nothing of a magnet's slopes."}, "notes": ["The remaining notes are on the crystal's structure and ground state.", "r²SCAN can choose the wrong magnetic order, or give one to a crystal that really has none."], "caution": "Some of these results are doubtful; see the notes after them.", "values": {"gap_slope_with_pressure_meV_per_GPa": -6.8, "gap_slope_with_log_volume_eV": 0.43, "least_direct_gap_slope_with_log_volume_eV": 0.19, "log_moment_slope_with_log_volume": -0.03, "hydrostatic_bulk_modulus_GPa": 63.9}, "structure": {"cell": {"a": 4.84, "b": 8.463, "c": 7.94, "beta": 122.04}, "sites": [["Cu", "2a", 0, 0, 0], ["Zn", "2d", 0.5, 0, 0.5], ["S", "4e", 0.1871, 0.1825, 0.7262], ["O", "4e", 0.124, 0.6364, 0.9496], ["O", "4e", 0.1844, 0.1385, 0.2404], ["O", "4e", 0.2354, 0.122, 0.9141], ["O", "4e", 0.4643, 0.1324, 0.7119]], "relaxed_in": "r²SCAN", "starting_structure": "a guess, made by putting other elements into another crystal's structure, and relaxing or resizing it with learned potentials"}, "ground_state": {"method": "r²SCAN", "program": "dft", "energy_above_hull_meV_per_atom": 0, "band_gap_eV": 1.61, "magnetic_order": "antiferromagnetic"}, "notes_on_the_results": {"notes": ["With 2% less and more volume (steps of 0.02 in ln V), and the shape and atoms relaxed, in the same magnetic order, the pressure changes by +1.36 and −1.20 GPa, which is a bulk modulus of 63.9 GPa. Each 1% of volume changes a by 0.42%, b by 0.07% and c by 0.28%, and the angles too.", "The r²SCAN gap changes by −11 meV when squeezed and by +6 meV when stretched, so dE/d ln V is 0.43 eV and dE/dP is −6.8 meV per GPa. The two sides differ, so that slope is rough.", "The least direct gap changes by −8 meV when squeezed and by 0 meV when stretched, so its dE/d ln V is 0.19 eV and its dE/dP is −3.0 meV per GPa. The two sides differ, so that slope is rough.", "The integral of the spin density's size, which is 0.09 μB per atom, changes by +0.06% when squeezed and by −0.08% when stretched, so d ln m/d ln V is −0.03.", "A slope of under 1 eV in the volume is within the method's error, so even its sign is unsure.", "The remaining notes are on the crystal's structure and ground state.", "Without a U, the gap in r²SCAN of a compound with moments on an open d shell can be several times too narrow."]}, "run_times": {"this_property": ["r²SCAN relaxation in a fixed cell, 7 runs (24 atoms, 144 k-points, spin-polarised): from 54 s (4 steps) to 90 s (6 steps) on 16 vCPUs (AMD EPYC), summing to 8.2 min.", "r²SCAN single point with band energies, 3 runs (24 atoms, 144 k-points, bands at 87 k-points, spin-polarised): 35 to 45 s each on 16 vCPUs (AMD EPYC), summing to 1.9 min.", "Together these used 2.7 vCPU-hours."]}}